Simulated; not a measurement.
{"material": "amorphous Sb₈Te₈₂Se₁₀", "nominal_atomic_percent": {"Sb": 8.0, "Se": 10.0, "Te": 82.0}, "how_its_cells_were_made": "A learned potential (a NEP) cooled 6 melts of about 100 atoms (starting temperature 1200 K) at 0.7 to 2.1 K/ps, under 0.3 GPa, and another, PET-MAD, annealed them. VASP, in r²SCAN+rVV10 without spin, then relaxed each glass's atoms and volume at 0 K. The melts were cooled under a load, which was chosen to bring six trial glasses near their measured densities. So fast a quench leaves more disorder than a real glass has, and the composition may really crystallise or unmix.", "cell": "Number 6 of 6. One cell's values scatter about the glass's.", "atoms_in_the_cell": {"Sb": 8, "Se": 10, "Te": 82}, "structure": {"method": "A learned potential's quench, last relaxed in r²SCAN+rVV10 by our DFT code.", "cubic_cell_side_angstrom": 15.333, "positions_angstrom": {"Sb": [[0.48, 11.81, 15.01], [4.68, 11.09, 0.57], [4.7, 0.03, 8.64], [12.33, 13.45, 13.58], [2.05, 14.85, 11.55], [9.58, 13.04, 10.62], [14.2, 8.15, 5.46], [12.83, 4.33, 12.39]], "Se": [[10.73, 14.88, 12.09], [12.17, 9.04, 6.83], [9.54, 2.61, 12.76], [8.45, 12.33, 13.37], [15.15, 3.31, 11.8], [13.21, 8.65, 3.16], [3.73, 13.42, 10.12], [12.49, 2.75, 3.8], [6.09, 9.5, 2.22], [13.92, 0.09, 14.31]], "Te": [[1.18, 6.28, 10.88], [1.52, 8.9, 13.61], [13.61, 14.06, 7.43], [0.94, 14.09, 8.22], [4.09, 8.61, 14.61], [9.14, 15.27, 0.36], [4.21, 8.61, 7.99], [5.09, 4.8, 5.77], [0.12, 2.16, 2.7], [7.44, 6.23, 2.94], [0.61, 0.58, 5.03], [13.85, 3.54, 0.11], [1.5, 5.92, 4.31], [2.07, 1.01, 1.1], [13.59, 1.26, 8.6], [6.36, 2.88, 7.36], [10.39, 1.98, 7.01], [2.83, 2.16, 10.15], [2.12, 10.56, 11.48], [8.68, 12.4, 0.86], [1.81, 10.7, 1.99], [6.14, 10.98, 4.33], [13.82, 7.02, 12.16], [7.56, 8.39, 14.16], [8.67, 12.23, 3.83], [13.99, 12.88, 11.39], [10.3, 13.54, 7.87], [14.77, 11.66, 5.35], [12.54, 12.32, 2.99], [6.43, 11.47, 9.19], [9.49, 0.4, 3.03], [4.53, 14.29, 4.3], [14.9, 5.53, 8.51], [5.88, 3.97, 0.03], [11.15, 5.04, 4.26], [12.94, 7.95, 9.13], [11.62, 9.65, 14.95], [3.97, 1.18, 12.93], [3.25, 9.56, 5.05], [10.25, 5.83, 15.15], [8.33, 15.27, 6.92], [11.05, 7.98, 12.82], [9.67, 2.52, 10.13], [1.4, 3.18, 7.78], [3.79, 7.28, 3.57], [1.25, 12.98, 3.67], [8.83, 3.99, 5.97], [1.07, 8.76, 9.45], [11.97, 4.04, 9.58], [10.44, 6.66, 9.59], [9.2, 7.55, 4.68], [8.24, 10.04, 7.68], [6.09, 3.82, 11.36], [1.48, 11.46, 7.36], [6.42, 10.8, 13.31], [8.25, 4.77, 13.21], [14.14, 0.93, 11.39], [13.65, 5.32, 5.78], [6.11, 2.43, 2.94], [2.81, 12.75, 13.77], [5.97, 15.2, 2.04], [11.84, 11.25, 10.53], [5.91, 13.12, 6.98], [15.12, 14.25, 1.1], [0.58, 6.75, 1.71], [6.59, 7.76, 6.79], [13.19, 6.06, 1.05], [5.21, 7.89, 10.64], [11.85, 14.64, 4.27], [4.37, 5.2, 13.24], [2.99, 5.58, 7.42], [3.31, 1.21, 5.33], [1.84, 5.14, 15.08], [6.66, 5.86, 9.48], [9.15, 9.33, 0.96], [6.13, 14.75, 12.82], [7.11, 0.12, 10.28], [3.61, 3.54, 1.69], [9.32, 9.28, 10.22], [10.77, 10.1, 3.76], [11.71, 2.12, 1.46], [9.25, 4.27, 1.95]]}}, "density": {"method": "The volume that VASP's r²SCAN+rVV10 gave after the learned potential's quench.", "known_error": "It was about 4% under the measured density in 32 chalcogenide glasses and films.", "g_per_cm3": 5.63}, "thermal_conductivity": {"method": "Calculated by the harmonic theory of Allen and Feldman, in r²SCAN+rVV10 without spin, by our plane-wave PAW DFT code. That relaxed the cell's atoms again at its volume, to 0.003 eV/Å, and found its force constants by perturbation theory, at 300 eV and Γ. They were interpolated to 4×4×4 wavevectors. The long-ranged forces of the Born charges are left out in this cell, and the levels there are smeared by 0.05 eV. A mode's diffusivity sums its couplings to the others by the heat flux, and we gave that sum's delta function a Gaussian's standard deviation of 0.26 meV, which is four spacings of the lower half of the modes. The modes have Bose–Einstein statistics, and the structure is frozen at every temperature. Anharmonicity, the long free paths of sound waves, any electrons' heat and a film's interfaces are left out.", "known_error": "It usually reads low, and it failed its check on changes. For about 35 chalcogenide glasses and films at room temperature, it gave a median of about 0.75 of the measured value, and 0.6 to 1.15 for eight in ten. Most bulk selenides read about 0.7, as did Ge₂Sb₂Te₅, the best-measured film, while one laboratory's films and two Te-rich glasses mostly read high. It followed the changes among bulk Ge–Ga–Se glasses, but among like tellurides it did worse than assuming none. Other temperatures are unchecked, and many such glasses soften or crystallise below 600 K.", "cautions": ["Some of these results are doubtful; see the notes after them."], "at_300_k_w_per_m_k": 0.146, "along_x_y_and_z_at_300_k_w_per_m_k": [0.153, 0.14, 0.146], "by_temperature_w_per_m_k": {"100 K": 0.139, "150 K": 0.143, "200 K": 0.145, "250 K": 0.146, "300 K": 0.146, "400 K": 0.147, "500 K": 0.147, "600 K": 0.147}, "notes_on_the_results": {"cautions": ["In this cell, some interpolated modes away from Γ are imaginary, and are left out.", "Its response to a field was very uneven, or off by over 10% by the program's estimate, so it was run again without the field."]}}, "notes_on_the_results": {"remarks": ["2 of the 6 melts showed Bragg peaks at first, and ended amorphous only when cooled again, faster."]}, "run_times": ["r²SCAN+rVV10 relaxation, perturbation theory with a field and Allen–Feldman sums in our DFT code (100 atoms): 3,604 s on 16 vCPUs (AMD EPYC).", "r²SCAN+rVV10 relaxation, perturbation theory and Allen–Feldman sums in our DFT code (100 atoms): 3,180 s on 16 vCPUs (AMD EPYC)."]}